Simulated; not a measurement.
{"formula": "PdSi", "space_group": "Pnma", "property": "surface energy and work function", "of": {"face": "(1 0 0)", "termination": "Si, with 2 Pd at 0.98 Å beneath it as cut"}, "method": {"name": "r²SCAN on a slab", "program": "dft", "known_error": "In our r²SCAN tests, work functions were 0.2 eV too low on average and up to 0.7 (37 faces of 16 crystals), and five elements' mean surface energies within 21% of measurement; compounds' are untested."}, "notes": ["The surface stress is rough: in our test on one face of a metal, it went from 0.8 to 1.9 N/m with the mesh and the thickness.", "The cut breaks 28.4 Pd–Si (2.44 to 2.59 Å) and 9.5 Pd–Pd (2.88 Å) bonds per nm², for the two new faces together.", "The slab is bare and stoichiometric. A learned potential (PET-OMat) chose its cut and starting positions, from which r²SCAN relaxed it. A reconstruction may have been missed, and no other thickness was tried."], "structure": {"cell": {"a": 5.582, "b": 3.45, "c": 6.132}, "sites": [["Pd", "4c", 0.0029, 0.25, 0.1912], ["Si", "4c", 0.1761, 0.25, 0.5723]], "relaxed_in": "r²SCAN", "starting_structure": "a measured one from the Crystallography Open Database", "slab": {"atoms": 24, "thickness_A": 16.7, "surface_cell": {"a": 3.45, "b": 6.13, "gamma": 90.0}}}, "values": {"surface_energy_J_per_m2": 1.65, "work_function_eV": 5.0, "tensile_surface_stress_averaged_over_directions_N_per_m": 2.2, "outer_atoms_move_out_from_slab_middle_A": {"Si": -0.08}}, "ground_state": {"method": "r²SCAN", "program": "dft", "energy_above_hull_meV_per_atom": 2, "magnetic_order": "none"}, "run_times": {"this_property": ["The learned potential PET-OMat, screening and relaxations of candidate slabs, 3 runs (at most 112 atoms): from 37 s (1 face) to 3.4 min (14 faces) on 16 vCPUs (AMD EPYC), summing to 4.8 min.", "r²SCAN relaxation in a fixed cell, 3 runs (cell with vacuum): from 74 s (24 atoms, 66 k-points, 5 steps) to 5.0 min (48 atoms, 42 k-points, 7 steps) on 16 vCPUs (AMD EPYC), summing to 8.2 min.", "r²SCAN single point, 6 runs: from 6 s (8 atoms, 1,728 k-points) to 81 s (48 atoms, 80 k-points, cell with vacuum) on 16 vCPUs (AMD EPYC), summing to 2.9 min.", "Together these used 4.2 vCPU-hours.", "These runs were for 3 cuts of its faces together."]}}